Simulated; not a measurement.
{"formula": "La8P3Se4F", "space_group": "R-3m", "property": "Bader charges", "method": {"name": "r²SCAN+rVV10, with Bader's analysis of the density", "program": "our DFT code", "known_error": "In our tests on over 100 crystals, our DFT code's and VASP's mean charges of an element differed by 0.01 e in the median, and by about 0.3 e at most, in perchlorates, where our DFT code's match a calculation with all the electrons."}, "notes": ["A Bader charge is not an oxidation state: in a salt it's usually smaller, and in an alloy it also counts how the atoms share the space.", "Our own script averages the atoms' charges, and gives any maximum of the density on a bond between two like atoms of a non-metal or metalloid to those atoms.", "Electrons between the atoms, as in an electride, count as an atom's unless the density has a maximum there."], "structure": {"cell": {"a": 8.423, "c": 21.004}, "sites": [["La", "6c", 0, 0, 0.2443], ["La", "18h", 0.1643, 0.8357, 0.0889], ["P", "9d", 0.5, 0, 0.5], ["Se", "3a", 0, 0, 0], ["Se", "9e", 0.5, 0, 0], ["F", "3b", 0, 0, 0.5]], "relaxed_in": "r²SCAN+rVV10", "starting_structure": "a calculated one from the Alexandria database"}, "values": {"mean_charges_e": {"La": 1.56, "P": -1.93, "Se": -1.45, "F": -0.91}, "mean_basin_volumes_Å3": {"La": 23.5, "P": 31.3, "Se": 32.8, "F": 16.7}}, "ground_state": {"method": "r²SCAN+rVV10", "program": "our DFT code", "energy_above_hull_meV_per_atom": 73, "magnetic_order": "none"}, "run_times": {"this_property": ["Our DFT code, r²SCAN+rVV10 single point with Bader charges (16 atoms, 8×8×8 k-mesh): 24 s on 16 vCPUs (AMD EPYC)."]}}